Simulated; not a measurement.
{"formula": "Y6S5", "space_group": "C2/m", "property": "electric field gradients and quadrupole couplings", "method": {"name": "r²SCAN", "program": "dft", "known_error": "In our tests on 74 crystals, 83 quadrupole couplings of various elements lay typically 10% from the measured ones, and within 25% four times in five, though small ones can be far off."}, "notes": ["The gradients are for atoms at rest. Vzz is the tensor's principal value of largest size. A coupling is the size of eQVzz/h, for the isotope's tabulated quadrupole moment Q (Stone, IAEA, INDC(NDS)-0833, 2021). A site's number counts its element's sites in the structure's order."], "caution": "Some of these results are doubtful; see the notes after them.", "structure": {"cell": {"a": 6.728, "b": 11.633, "c": 6.728, "beta": 109.52}, "sites": [["Y", "4i", 0.2487, 0, 0.7541], ["Y", "8j", 0.2496, 0.1679, 0.2501], ["S", "2a", 0, 0, 0], ["S", "4g", 0, 0.3315, 0], ["S", "4h", 0, 0.1657, 0.5]], "relaxed_in": "r²SCAN", "starting_structure": "a calculated one from the Alexandria database"}, "values": {"sites": {"Y1": {"Vzz_1e21_V_per_m2": 0.63, "asymmetry": 0.22}, "Y2": {"Vzz_1e21_V_per_m2": 0.64, "asymmetry": 0.19}, "S1": {"Vzz_1e21_V_per_m2": -0.36, "asymmetry": 0.47, "Vzz_axis": "along b", "isotope": "33S", "quadrupole_coupling_size_MHz": 0.606, "highest_NQR_line_MHz": 0.314}, "S2": {"Vzz_1e21_V_per_m2": 0.21, "asymmetry": 0.73, "Vzz_axis": "at 47° to its shortest bond (to Y)", "isotope": "33S", "quadrupole_coupling_size_MHz": 0.347, "highest_NQR_line_MHz": 0.188}, "S3": {"Vzz_1e21_V_per_m2": -0.2, "asymmetry": 0.42, "Vzz_axis": "at 51° to its shortest bond (to Y)", "isotope": "33S", "quadrupole_coupling_size_MHz": 0.338, "highest_NQR_line_MHz": 0.174}}}, "ground_state": {"method": "r²SCAN", "program": "dft", "energy_above_hull_meV_per_atom": 0, "magnetic_order": "none"}, "notes_on_the_results": {"notes": ["At S1, a coarser mesh of k-points changes the gradient by 16%.", "At S2, a coarser mesh of k-points changes the gradient by 5%.", "At S3, a coarser mesh of k-points changes the gradient by 17%.", "By Löwdin's projections, S1's p orbital along the axis of Vzz holds 1.57 electrons, and the two across it 1.56 each on average; S2's p orbital along the axis of Vzz holds 1.56 electrons, and the two across it 1.56 each on average; S3's p orbital along the axis of Vzz holds 1.57 electrons, and the two across it 1.56 each on average. These counts move charge from anions to cations, so they compare only between sites with like neighbours, and to about 0.03 electron. In our tests an imbalance of under 0.2 electron followed the gradient poorly.", "At Y1 and Y2, a coarser mesh of k-points may change the gradient by up to a quarter, or by 0.04 × 10²¹ V/m² where it is small."]}, "run_times": {"this_property": ["r²SCAN single point with electric field gradients, 2 runs (11 atoms): 9 s (360 k-points) and 15 s (768 k-points) on 16 vCPUs (AMD EPYC).", "r²SCAN single point (11 atoms, 448 k-points): 16 s on 16 vCPUs (AMD EPYC).", "Together these used 11 vCPU-minutes."]}}